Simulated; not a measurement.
{"formula": "Hf5FeRu4", "space_group": "P4/mmm", "property": "plasma frequency and Fermi velocity", "method": {"name": "r²SCAN", "program": "The DFT code and BoltzTraP2 26.3.1", "known_error": "In our tests on 28 metals, its plasma frequencies missed the measured ones by 13% in the median and were mostly too high, most of all in the magnets Fe and FeSn, at 1.7 and 2.6 times the measured."}, "notes": ["BoltzTraP2 interpolated the bands from 3024 irreducible k-points. The sums over the Fermi surface are at 300 K, without spin–orbit coupling. The plasma frequency is Drude's, unscreened. All electrons are taken to have one mean free path λ, which isn't calculated. Correlations that make electrons heavier are left out.", "These are the figures of the magnetic order that is given, and can change much with that order.", "The remaining notes are on the crystal's structure and ground state.", "r²SCAN puts the magnetic metals Cr, Fe and Co too low in energy beside many of their compounds, so one that has been made can seem unstable, most of all where that element is among its competing phases.", "r²SCAN can give a metal moments that are too large, or that the real one lacks, and can choose the wrong order."], "structure": {"cell": {"a": 3.216, "c": 16.038}, "sites": [["Hf", "1a", 0, 0, 0], ["Hf", "2g", 0, 0, 0.2024], ["Hf", "2g", 0, 0, 0.4044], ["Fe", "1d", 0.5, 0.5, 0.5], ["Ru", "2h", 0.5, 0.5, 0.1008], ["Ru", "2h", 0.5, 0.5, 0.3022]], "relaxed_in": "r²SCAN", "starting_structure": "a calculated one from the Alexandria database"}, "values": {"plasma_frequency_eV": 3.29, "rms_fermi_velocity_1e5_m_per_s": 5.45, "resistivity_times_mean_free_path_1e-16_ohm_m2": 27.0, "lowest_plasma_frequency_eV": 2.26, "highest_plasma_frequency_eV": 3.7, "resistivity_times_mean_free_path_along_best_axis_1e-16_ohm_m2": 21.5, "resistivity_times_mean_free_path_along_worst_axis_1e-16_ohm_m2": 56.0}, "ground_state": {"method": "r²SCAN", "program": "dft", "energy_above_hull_meV_per_atom": 13, "magnetic_order": "antiferromagnetic"}, "notes_on_the_results": {"notes": ["The plasma frequency is 3.70 eV in the ab plane and 2.26 along c, with a root mean square of 3.29. On their own k-mesh, these sums have 0.23 states per eV and atom at the Fermi level.", "The resistivity times λ is 21.5 × 10⁻¹⁶ Ω m² in the ab plane and 56.0 along c, with a harmonic mean of 27.0."]}, "run_times": {"this_property": ["r²SCAN single point with band energies, 24 runs (20 atoms, 256 k-points, spin-polarised): from 58 s (bands at 36 k-points) to 4.5 min (bands at 320 k-points) on 16 vCPUs (AMD EPYC), summing to 64 min.", "BoltzTraP2, band interpolation and Boltzmann transport, 6 runs (20 atoms): from 8 s (28 bands, 36 irreducible k-points) to 2.1 min (30 bands, 3,024 irreducible k-points) on 4 vCPUs (AMD EPYC), summing to 3.4 min.", "Together these used 17 vCPU-hours."]}}